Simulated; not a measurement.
{"material": "amorphous Sb₃₀As₁₈Ge₇Se₄₅", "family": "infrared chalcogenide glasses", "design": {"base": "Se", "second": "Ge", "second_percent": 7, "third": "Sb", "third_percent": 30, "fourth": "As", "fourth_percent": 18}, "nominal_atomic_percent": {"As": 18.0, "Ge": 7.0, "Sb": 30.0, "Se": 45.0}, "method": "One cell of this glass, which learned potentials quenched from the melt and DFT then relaxed. One cell's values scatter about the glass's. The melts were cooled under a load, which was chosen to bring six trial glasses near their measured densities. So fast a quench leaves more disorder than a real glass has, and the composition may really crystallise or unmix. VASP then calculated the cells in r²SCAN+rVV10 at one k-point, without spin. A cell counts as relaxed if no force is over 0.15 eV/Å. A learned potential proposes how the ions follow a strain or a field, and directions in which it slides are pinned. That can leave one cell's modulus a fifth too high. The moduli are Voigt's averages, an upper bound. Neighbours are counted within 0.4 Å of the sum of their covalent radii but not across four-membered rings, and their means are over the atoms. The mean bond length averages each kind of bond's median. The formation energy is from the elements' crystals and molecules, whose runs had their own cutoff and k-meshes, with no correction. The electrons' responses are plain r²SCAN's. The spectrum is of independent electrons on a finer mesh, with the empty bands raised by HSE06's shift. Tauc's line is fitted where α is 100,000 to 400,000 per cm. The index is at 1550 nm, from that spectrum alone. The index leaves out the defects' absorption, below the Tauc gap or under 0.25 eV in r²SCAN. A nearly gapless cell's index can be a fifth from the others'.", "check_against_measurements": {"summary": "Against measurements on chalcogenide films and glasses, this method's mean error, and its root-mean-square error in a change, were: density 3% low and 4% (32 cases, and 1 with no value); Young's modulus 14% low and 20% (32 cases); index 7% high and 11% (18 cases); dielectric constant κ 4% high and 24% (8 cases, and 2 with no value); Tauc gap 22% low and 29% (27 cases). Over amorphous materials of all sorts, they were 1% high and 2% for 50 bond lengths, and 1% high and 13% for 53 coordination numbers. Between like materials the Tauc gap did no better than predicting no change. There were too few cases to judge dielectric constant κ. No formation energy or thermal conductivity was compared.", "properties": {"density": {"bar": "met", "least_change_taken_as_resolved": "10%"}, "Young's modulus": {"bar": "missed, with an error in a change of 20%, against a bar of 13% and 44% for predicting no change", "least_change_taken_as_resolved": "22%"}, "refractive index": {"bar": "missed, with an error in a change of 11%, against a bar of 3.5% and 22% for predicting no change", "least_change_taken_as_resolved": "13%"}, "mean bond length": {"bar": "missed, with an error in a change of 2.7% among films, against a bar of 2% and 22% for predicting no change", "least_change_taken_as_resolved": "4%"}, "mean coordination number": {"bar": "missed, with an error in a change of 13% (15% among films), against a bar of 10% and 69% for predicting no change", "least_change_taken_as_resolved": "17%"}}, "failed": {"Tauc gap, between like materials": "an error in a change of 29%, against a bar of 9% and 24% for predicting no change"}}, "atoms_in_the_cell": {"As": 18, "Ge": 7, "Sb": 30, "Se": 45}, "density_g_per_cm3": 5.069, "youngs_modulus_gpa": 20.35, "mean_coordination": 2.66, "mean_bond_length_angstrom": 2.588, "formation_energy_ev_per_atom": -0.082, "bulk_modulus_gpa": 16.487, "shear_modulus_gpa": 7.862, "failures": [], "structure_from_the_learned_potential": {"cubic_cell_side_angstrom": 14.389, "positions_angstrom": {"As": [[9.778, 14.027, 2.918], [2.389, 13.305, 8.278], [6.57, 4.561, 13.982], [8.149, 12.577, 6.055], [2.319, 11.594, 10.153], [0.746, 5.901, 9.353], [11.066, 8.203, 5.171], [5.842, 12.333, 2.056], [3.136, 3.922, 11.498], [3.853, 8.272, 13.14], [1.719, 9.189, 10.05], [3.609, 1.995, 0.608], [2.579, 13.478, 0.248], [4.631, 11.113, 10.904], [5.652, 3.639, 11.895], [2.169, 6.193, 11.323], [3.772, 7.942, 10.709], [13.185, 5.665, 10.907]], "Ge": [[5.771, 8.036, 7.42], [3.979, 7.563, 2.278], [5.267, 13.429, 11.051], [11.977, 1.405, 13.362], [13.444, 2.687, 5.893], [4.871, 1.574, 12.947], [4.692, 4.122, 1.091]], "Sb": [[1.66, 3.276, 13.683], [12.702, 1.881, 2.414], [6.507, 7.974, 13.289], [10.169, 4.191, 5.835], [8.532, 12.254, 1.3], [4.249, 10.869, 13.521], [7.449, 2.433, 1.275], [10.127, 4.51, 14.134], [7.897, 0.49, 4.644], [8.173, 4.921, 9.123], [14.112, 12.477, 11.05], [12.297, 8.705, 2.843], [0.891, 0.431, 13.004], [13.792, 9.467, 12.063], [10.272, 11.957, 4.569], [2.136, 8.265, 7.588], [1.741, 3.444, 8.714], [10.087, 8.727, 13.907], [0.068, 6.695, 13.062], [13.286, 6.916, 6.073], [4.789, 12.192, 5.86], [10.013, 1.583, 10.67], [7.01, 6.854, 4.337], [1.767, 0.847, 3.953], [8.653, 10.128, 10.115], [5.768, 1.898, 8.764], [1.383, 9.486, 4.123], [12.279, 8.069, 10.012], [11.59, 11.884, 7.906], [4.459, 4.079, 5.751]], "Se": [[1.614, 11.473, 13.712], [13.179, 14.264, 0.322], [3.908, 4.817, 8.24], [2.128, 12.557, 5.937], [7.516, 8.793, 5.925], [1.169, 3.714, 6.135], [5.721, 14.38, 3.262], [11.935, 2.766, 7.623], [3.404, 0.62, 11.225], [4.299, 10.122, 7.438], [7.267, 10.419, 13.017], [9.949, 4.143, 10.952], [2.344, 9.181, 1.703], [5.987, 3.752, 3.036], [12.445, 4.14, 4.275], [4.185, 7.21, 4.6], [6.467, 13.792, 9.05], [0.137, 7.157, 3.731], [14.147, 9.222, 6.995], [12.023, 10.363, 13.853], [12.657, 1.571, 11.134], [0.128, 13.865, 8.773], [8.251, 2.465, 8.154], [9.959, 8.022, 11.308], [0.758, 2.725, 2.372], [13.676, 0.482, 4.88], [6.171, 8.22, 1.515], [12.571, 3.498, 0.018], [6.878, 4.98, 6.23], [9.52, 3.68, 2.167], [1.502, 13.169, 2.395], [6.979, 8.224, 9.63], [2.93, 5.653, 1.274], [13.629, 10.835, 3.457], [4.849, 1.517, 6.394], [6.441, 14.162, 13.032], [11.629, 6.654, 0.053], [5.403, 10.736, 3.82], [9.896, 9.935, 7.813], [9.948, 6.395, 4.035], [10.033, 6.047, 7.698], [11.439, 12.236, 10.446], [9.664, 1.047, 13.325], [9.453, 10.206, 2.712], [9.902, 13.826, 7.18]]}}, "structure_relaxed_by_dft": {"cubic_cell_side_angstrom": 14.373, "positions_angstrom": {"As": [[9.643, 13.832, 2.744], [2.305, 13.428, 8.437], [6.974, 4.485, 14.052], [8.165, 12.434, 5.988], [2.181, 11.673, 10.24], [0.343, 5.772, 9.264], [11.113, 8.079, 4.954], [5.667, 12.264, 2.136], [3.914, 4.382, 11.564], [3.379, 8.292, 12.975], [1.497, 9.405, 9.618], [3.777, 2.101, 0.535], [2.542, 13.529, 0.328], [4.473, 11.056, 10.944], [6.243, 3.453, 11.949], [1.928, 6.237, 11.074], [3.409, 8.096, 10.486], [13.078, 5.621, 11.168]], "Ge": [[5.697, 8.151, 7.455], [3.871, 7.549, 2.408], [5.249, 13.335, 11.078], [12.044, 1.51, 13.221], [13.235, 2.506, 6.079], [5.175, 1.531, 12.969], [5.004, 4.129, 1.124]], "Sb": [[2.163, 3.505, 13.334], [12.759, 1.996, 2.284], [5.994, 7.744, 13.241], [9.67, 4.321, 5.427], [8.269, 12.092, 1.204], [4.021, 10.789, 13.566], [7.706, 2.314, 1.175], [10.332, 4.687, 14.131], [7.881, 0.356, 4.551], [8.263, 4.746, 9.167], [13.917, 12.74, 11.129], [13.164, 8.338, 3.124], [1.084, 0.61, 12.95], [13.82, 9.558, 11.578], [10.175, 11.729, 4.358], [1.686, 8.39, 6.391], [1.596, 3.384, 8.831], [10.123, 8.894, 14.086], [0.2, 7.064, 12.928], [12.828, 6.562, 6.387], [4.932, 12.331, 6.06], [10.431, 1.495, 10.197], [6.883, 6.891, 4.34], [1.64, 0.925, 4.033], [8.571, 9.957, 10.26], [5.779, 1.897, 8.772], [1.979, 10.37, 4.173], [12.061, 7.835, 9.957], [11.573, 11.835, 7.955], [4.326, 4.02, 5.717]], "Se": [[1.481, 11.532, 13.804], [13.282, 0.045, 0.254], [3.752, 4.747, 8.197], [2.196, 12.704, 6.094], [7.575, 8.716, 5.954], [1.049, 3.457, 6.253], [5.663, 0.041, 3.15], [12.014, 2.83, 7.997], [3.589, 0.738, 11.278], [4.427, 10.324, 7.563], [7.036, 10.077, 12.949], [10.264, 4.08, 10.669], [1.978, 8.888, 1.945], [6.302, 3.597, 3.045], [12.263, 4.068, 4.501], [4.154, 7.249, 4.731], [6.433, 13.74, 9.054], [0.456, 6.761, 4.578], [13.582, 8.945, 7.222], [12.029, 10.445, 13.719], [12.945, 1.684, 11.076], [14.341, 13.794, 8.718], [8.261, 2.373, 8.045], [9.909, 7.926, 11.52], [0.801, 2.876, 2.448], [13.529, 0.409, 4.849], [5.893, 8.395, 1.465], [12.755, 3.594, 14.303], [6.675, 5.079, 6.288], [9.825, 3.482, 2.039], [1.251, 13.296, 2.351], [6.96, 8.068, 9.64], [3.117, 5.526, 1.423], [13.771, 10.667, 4.039], [4.84, 1.517, 6.399], [6.525, 13.876, 13.024], [11.621, 6.815, 0.462], [5.677, 10.809, 4.047], [9.923, 9.833, 7.956], [9.823, 6.378, 3.733], [9.792, 5.997, 7.399], [11.264, 12.556, 10.408], [9.777, 1.084, 12.992], [9.12, 10.052, 2.602], [9.992, 13.752, 6.949]]}}, "run_times": ["melt and quench on a learned NEP in LAMMPS, and an anneal on PET-MAD-S 1.6, 6 runs (100 atoms): 1,129 to 1,522 s each on 4 vCPUs (AMD EPYC).", "r²SCAN+rVV10 relaxation in VASP, 6 runs (100 atoms): 664 to 2,199 s each on 16 vCPUs (AMD EPYC).", "r²SCAN response to a field in VASP, 3 runs (100 atoms): 2,315 to 3,034 s each on 16 vCPUs (AMD EPYC).", "r²SCAN+rVV10 force constants in VASP, 3 runs (100 atoms): 600 to 1,063 s each on 16 vCPUs (AMD EPYC).", "r²SCAN+rVV10 elastic constants in VASP, 6 runs (100 atoms): 893 to 3,780 s each on 16 vCPUs (AMD EPYC, Intel Xeon).", "HSE06 levels in VASP, 4 runs (100 atoms): 156 to 261 s each on 16 vCPUs (AMD EPYC).", "r²SCAN optical spectrum in VASP, 4 runs (100 atoms): 608 to 885 s each on 16 vCPUs (AMD EPYC).", "r²SCAN response to a field in VASP, with no result: 13,025 s on 16 vCPUs (AMD EPYC)."]}